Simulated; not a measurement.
{"formula": "CaAg2SiSe4", "space_group": "I222", "property": "point defect", "of": {"defect": "Se vacancy"}, "method": {"name": "HSE06 supercell at one k-point, with the atoms held where r²SCAN+rVV10 left them after a search in PBEsol, and corrected for its size", "program": "VASP 6.6.1, with our DFT code for the band gap and the permittivities, and pydefect 0.10.1 for the correction", "known_error": "Seven anion vacancies' levels were 0.5 eV from measured ones on average."}, "notes": ["Charges from +2 to 0 were calculated, in a supercell of 48 atoms whose images lie 10.4 Å apart. There, at one mean-value k-point, away from Γ, VASP relaxed six defect structures with PBEsol, and then, with r²SCAN+rVV10, the best at each charge that the defect held. A relaxation stops, often at its first step in the second functional, once it is predicted to gain under 4 meV more in the first or 8 meV in the second, and that gain is counted. One that runs out of steps may have up to 50 meV left. The size correction (after Kumagai and Oba) uses a static permittivity of 11.0 to 18.7 by axis.", "VASP then ran HSE06 on one of the defect's structures and on the perfect cell, with the atoms held. Those are the states that were stable in r²SCAN or might become so, and the hybrid hasn't tested any other charge. The valence-band top is the perfect cell's highest level, moved by r²SCAN's step from its k-point to the true top, and the gap of 0.8 eV is HSE06's by our DFT code.", "Only the nearest neighbours are listed, so longer bonds may be left out.", "The remaining notes are on the crystal's structure and ground state.", "r²SCAN+rVV10 puts Cu's and Ag's filled d levels too high, so such a compound's gap is typically 0.6 to 1.1 eV too narrow, and can close."], "caution": "Some of these results are doubtful; see the notes after them.", "values": {"host_band_gap_eV": 0.8, "stable_charges": [0], "further_charges_may_be_stable": true, "transition_levels": []}, "structure": {"cell": {"a": 7.099, "b": 7.331, "c": 7.322}, "sites": [["Ag", "4g", 0, 0.2983, 0], ["Ca", "2b", 0.5, 0, 0], ["Si", "2c", 0, 0, 0.5], ["Se", "8k", 0.1851, 0.1773, 0.318]], "relaxed_in": "r²SCAN+rVV10", "starting_structure": "a calculated one, made by putting other elements into a structure from the Materials Project or the Crystallography Open Database and relaxing it with the learned potential PET-OMat"}, "ground_state": {"method": "r²SCAN+rVV10", "program": "our DFT code", "energy_above_hull_meV_per_atom": 42, "magnetic_order": "none"}, "notes_on_the_results": {"notes": ["The defect is neutral at every Fermi level, with no level found in the gap. No positive state was found to be stable in the gap. No negative state was found to be stable in the gap.", "Counting from the valence-band top, the study from r²SCAN+rVV10's energies, in the same gap, has no level in the gap.", "At a charge of 0, one Ag atom nearby moves 1.9 Å towards the site, and then has 1 Si at 2.44 Å, 1 Se at 2.67 Å and 2 Ag at 3.22 to 3.30 Å.", "No run was made at a negative charge, since the search stops where PBEsol shows no level of the defect's own for more electrons, so such a state isn't ruled out."]}, "run_times": {"this_property": ["Our DFT code, r²SCAN single point, 2 runs (8 atoms): 9 s (4×4×4 k-mesh) and 13 s (192 k-points) on 4 vCPUs (AMD EPYC).", "Our DFT code, r²SCAN single point with band energies, 2 runs (8 atoms, 108 k-points): 13 s (bands at 8 k-points) and 32 s (bands at 102 k-points) on 4 vCPUs (AMD EPYC).", "Our DFT code, HSE06 single point, 2 runs (8 atoms, 96 k-points): 8.1 to 8.9 min each on 16 vCPUs.", "Our DFT code, r²SCAN single point with band energies (8 atoms, 108 k-points, bands at 4 k-points): 13 s on 4 vCPUs (AMD EPYC).", "Our DFT code, r²SCAN DFPT Γ-point phonons, permittivity and Born charges with their ground state (8 atoms, 108 k-points, 500-point k-mesh for the density and further k-points of its own for the field's response): 3.3 min on 4 vCPUs (AMD EPYC 9R45).", "pydefect, finite-size charge corrections, 3 runs: 2 to 3 s each on 4 vCPUs (Intel Xeon), summing to 7 s.", "Its runs, timed or not, include those on the perfect crystal, and the semilocal search for the defect's structures."]}}